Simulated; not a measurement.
{"formula": "Sc2AgGa2", "space_group": "C2/m", "property": "electric field gradients and quadrupole couplings", "method": {"name": "r²SCAN", "program": "dft", "known_error": "In our tests on 74 crystals, 83 quadrupole couplings of various elements lay typically 10% from the measured ones, and within 25% four times in five, though small ones can be far off."}, "notes": ["The gradients are for atoms at rest. Vzz is the tensor's principal value of largest size. A coupling is the size of eQVzz/h, for the isotope's tabulated quadrupole moment Q (Stone, IAEA, INDC(NDS)-0833, 2021). A site's number counts its element's sites in the structure's order."], "caution": "Some of these results are doubtful; see the notes after them.", "values": {"sites": {"Sc1": {"Vzz_1e21_V_per_m2": 2.16, "asymmetry": 0.38, "isotope": "45Sc", "quadrupole_coupling_size_MHz": 11.5, "highest_NQR_line_MHz": 2.42}, "Sc2": {"Vzz_1e21_V_per_m2": 1.95, "asymmetry": 0.9, "isotope": "45Sc", "quadrupole_coupling_size_MHz": 10.4, "highest_NQR_line_MHz": 2.03}, "Ag": {"Vzz_1e21_V_per_m2": 7.05, "asymmetry": 0.37}, "Ga1": {"Vzz_1e21_V_per_m2": 5.67, "asymmetry": 0.5, "Vzz_axis": "towards a neighbouring Ag", "isotope": "69Ga", "quadrupole_coupling_size_MHz": 23.4, "highest_NQR_line_MHz": 12.2}, "Ga2": {"Vzz_1e21_V_per_m2": 3.8, "asymmetry": 0.84, "Vzz_axis": "towards a neighbouring Ga", "isotope": "69Ga", "quadrupole_coupling_size_MHz": 15.7, "highest_NQR_line_MHz": 8.74}}}, "structure": {"cell": {"a": 10.349, "b": 4.244, "c": 9.777, "beta": 116.68}, "sites": [["Sc", "4i", 0.0062, 0, 0.3273], ["Sc", "4i", 0.1745, 0, 0.0985], ["Ag", "4i", 0.2806, 0, 0.6478], ["Ga", "4i", 0.368, 0, 0.4204], ["Ga", "4i", 0.4647, 0, 0.1125]], "relaxed_in": "r²SCAN", "starting_structure": "a calculated one from the Alexandria database"}, "ground_state": {"method": "r²SCAN", "program": "dft", "energy_above_hull_meV_per_atom": 30, "magnetic_order": "none"}, "notes_on_the_results": {"notes": ["By Löwdin's projections, Ga1's p orbital along the axis of Vzz holds 0.89 electrons, and the two across it 0.98 each on average; Ga2's p orbital along the axis of Vzz holds 0.81 electrons, and the two across it 1.03 each on average. These counts move charge from anions to cations, so they compare only between sites with like neighbours, and to about 0.03 electron. In our tests such counts followed large changes of a gradient, but not always those of about 10%.", "At Sc1, Sc2 and Ag, a coarser mesh of k-points may change the gradient by up to a quarter, or by 0.04 × 10²¹ V/m² where it is small.", "Where the asymmetry is near 1, Vzz's sign and axis say little.", "The remaining notes are on the crystal's structure and ground state.", "The crystal lies 30 meV per atom above another structure of this formula, one from OQMD in space group P4/mbm."]}, "run_times": {"this_property": ["r²SCAN single point with electric field gradients, 2 runs (10 atoms): 40 s (1,024 k-points) and 57 s (2,304 k-points) on 16 vCPUs (Intel Xeon).", "r²SCAN single point (10 atoms, 480 k-points): 12 s on 16 vCPUs (AMD EPYC).", "Together these used 29 vCPU-minutes."]}}